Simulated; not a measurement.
{"formula": "LaNbO4", "space_group": "C2/c", "property": "band gap", "method": {"name": "HSE06, without phonons or spin–orbit coupling, but for the values that name the coupling", "program": "dft", "known_error": "In our tests on 35 oxides of early transition metals to which it gave over 4 eV, HSE06's gap was always wider than the measured one, mostly an edge of absorption, by 1.0 eV on average."}, "notes": ["Coordinates of k are in the reciprocal axes of the conventional cell."], "values": {"band_gap_eV": 5.37, "gap_type": "indirect", "valence_top_at": "Γ", "conduction_bottom_at": "zone-boundary point k = (0, 1, 0)", "least_direct_gap_eV": 5.43, "least_direct_gap_at": "zone-boundary point k = (0, 1, 0)", "band_gap_with_spin_orbit_eV": 5.37}, "measured": ["The measured optical gap is 4.35 eV, from a fit that allows for excitons, at an unstated temperature, by diffuse reflectance, on a powder, taken here to be of the form with space group C2/c (Garg et al., arXiv:2401.13477, 2024).", "A measured optical gap includes the effect of vibrations, which usually narrow it, by as much as 1 eV in the widest gaps. The exciton's binding lowers it too, and only some calculations include that. It can lie above a calculated one where the gap is indirect or forbidden, or where it is read from a Tauc plot, which depends on the kind of transition that is assumed.", "Measured: band gap 4.35 eV (monoclinic fergusonite, powder, UV-vis diffuse reflectance)."], "structure": {"cell": {"a": 7.4, "b": 11.562, "c": 5.24, "beta": 131.51}, "sites": [["La", "4e", 0, 0.1287, 0.25], ["Nb", "4e", 0, 0.6069, 0.25], ["O", "8f", 0.1496, 0.2949, 0.6601], ["O", "8f", 0.2385, 0.4665, 0.1791]], "relaxed_in": "r²SCAN", "starting_structure": "a measured one from the Crystallography Open Database"}, "ground_state": {"method": "r²SCAN", "program": "dft", "energy_above_hull_meV_per_atom": 0, "band_gap_eV": 4.32, "magnetic_order": "none"}, "notes_on_the_results": {"notes": ["Spin–orbit coupling doesn't change the gap in r²SCAN on this structure, and so is taken not to change HSE06's."]}, "run_times": {"this_property": ["HSE06 single point with band energies (12 atoms, 32 k-points, bands at 6 k-points): 59 s on 16 vCPUs (Intel Xeon).", "r²SCAN+SOC single point with band energies (12 atoms, 60 k-points, with a search for the band edges): 2.5 min on 16 vCPUs (Intel Xeon).", "Together these used 56 vCPU-minutes.", "Of these, the runs added for a study of the band edges with spin–orbit coupling used 40 vCPU-minutes."]}}